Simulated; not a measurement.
{"formula": "Bi3CoO6", "space_group": "Cmc2_1", "property": "band gap", "method": {"name": "HSE06, without phonons or spin–orbit coupling, but for the values that name the coupling", "program": "dft", "known_error": "In our tests on 44 magnetic insulators of 3d metals, HSE06 missed the measured gap, mostly an edge of absorption, by 0.7 eV on average, and was usually too wide."}, "notes": ["Whether the gap is direct is judged in the zone of the magnetic cell, which is twice as large as the crystal's primitive cell and folds its bands.", "That is with the moments along c, and is only an estimate, since a magnet's band edges may be other states in the two methods.", "The remaining notes are on the crystal's structure and ground state.", "r²SCAN+U can choose the wrong magnetic order, or give one to a crystal that really has none."], "values": {"band_gap_eV": 2.5, "gap_type": "indirect", "least_direct_gap_eV": 2.66, "band_gap_with_spin_orbit_eV": 2.45, "sizes_of_the_largest_moments_within_atomic_spheres_μB": {"Co": 2.82, "O": 0.26}}, "structure": {"cell": {"a": 9.57, "b": 11.808, "c": 5.444}, "sites": [["Bi", "4a", 0, 0.1018, 0], ["Bi", "8b", 0.1961, 0.3799, -0.0078], ["Co", "4a", 0, 0.3104, 0.5412], ["O", "4a", 0, 0.2722, 0.2207], ["O", "4a", 0, 0.4377, 0.7292], ["O", "8b", 0.1499, 0.0352, 0.2621], ["O", "8b", 0.1648, 0.248, 0.7051]], "relaxed_in": "r²SCAN+U (U = 2.3 eV on Co)", "starting_structure": "a calculated one from the Alexandria database"}, "ground_state": {"method": "r²SCAN+U", "program": "dft", "energy_above_hull_meV_per_atom": 89, "band_gap_eV": 1.41, "band_gap_with_spin_orbit_eV": 1.36, "magnetic_order": "antiferromagnetic"}, "notes_on_the_results": {"notes": ["The gap with spin–orbit coupling is HSE06's, less the 0.05 eV that the coupling takes from the gap in r²SCAN+U on this structure."]}, "run_times": {"this_property": ["HSE06 single point with band energies (40 atoms, 18 k-points, bands at 9 k-points, spin-polarised): 3.5 min on 32 vCPUs (AMD EPYC)."]}}